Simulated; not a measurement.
{"formula": "LiEuGe2", "space_group": "Pnma", "property": "optical response and colour of a metal", "method": {"name": "r²SCAN", "program": "dft", "known_error": "In our tests on 21 metals, its reflectance near 633 nm missed the measured one by 4 percentage points in the median, but by 19 to 28 in copper, TiN and AuAl₂, and in an earlier test by 38 in VN."}, "notes": ["The spectrum is that of independent particles, without local fields or spin–orbit coupling. The free electrons' damping isn't calculated, but taken as 0.1 eV. The transitions between bands are smeared by 0.1 eV, and their lifetimes, which would smooth peaks and dips, are left out.", "A reflectance is a flat surface's at normal incidence, and the colour is that of its mirror reflection in daylight. They and ε are means over polarisations. The film is free-standing and has that mean ε, and the sunlight is AM1.5G. The sphere is far smaller than the wavelength, and a value for a range is a mean over photon energy. The dip is the lowest clear local minimum from 390 to 750 nm, and its place is only rough.", "These are the figures of the magnetic order that is given, and can change much with that order. The plasma energy and colour can be far off if the moments are false. r²SCAN misplaces the f levels of Eu, so the transitions from or to them are unreliable.", "The lowest plasmon is taken as the first energy at which ε₁ rises through zero with an ε₂ under 2, or under 5 if that zero is sharp. The strongest peak of energy loss can lie far higher. Over 8 eV ε₁ often grazes zero, so the plasmon can be many eV wide, and another zero could have counted. Its energy hasn't been tested against measurement.", "The remaining notes are on the crystal's structure and ground state.", "r²SCAN puts Eu's filled 4f levels too high, which narrows the gap of a compound of divalent Eu or closes it, and its volume can be 5% too small.", "A non-collinear magnetic order, of which none was calculated, may be lower.", "r²SCAN can choose the wrong magnetic order in a metal."], "structure": {"cell": {"a": 8.027, "b": 3.959, "c": 10.832}, "sites": [["Li", "4c", 0.0059, 0.25, 0.1103], ["Eu", "4c", 0.3659, 0.25, 0.8657], ["Ge", "4c", 0.2736, 0.25, 0.5661], ["Ge", "4c", 0.3376, 0.25, 0.1794]], "relaxed_in": "r²SCAN", "starting_structure": "a measured one from the Crystallography Open Database"}, "values": {"unscreened_plasma_energy_of_free_electrons_eV": 1.77, "least_unscreened_plasma_energy_over_polarisations_eV": 1.39, "polarisation_of_plasmon_and_onset": "along b", "lowest_plasmon_eV": 13.94, "interband_onset_eV": null, "reflectance_percent": {"450 nm": 40, "550 nm": 38, "633 nm": 37, "650 nm": 37}, "permittivity_at_633_nm": {"ε1": 8.0, "ε2": 10}, "dip_in_reflectance": {"wavelength_nm": 620, "reflectance_percent": 36}, "interband_ε2": {"0.5 eV": 28, "0.75 eV": 20, "1 eV": 14, "1.25 eV": 12, "1.5 eV": 11, "2 eV": 10, "3 eV": 13, "5 eV": 8.9}, "colour_CIELAB": {"L*": 68, "a*": -2, "b*": -2, "C*": 3}, "sunlight_absorbed_by_an_opaque_piece_percent": 59, "daylight_through_a_10_nm_film_percent": 35, "width_of_hyperbolic_range_eV": 0.0, "absorption_of_a_small_sphere_in_water_um2_per_um3": {"400 to 700 nm": 12, "700 to 1350 nm": 6.9}, "mean_interband_ε2_from_800_to_2500_nm": 16}, "ground_state": {"method": "r²SCAN", "program": "dft", "energy_above_hull_meV_per_atom": 0, "magnetic_order": "antiferromagnetic"}, "notes_on_the_results": {"notes": ["The free electrons' plasma energy is 1.77 eV (1.9 along a, 2.0 along b and 1.4 along c). The plasmon is given for light polarised along b, where the crystal conducts best. That polarisation's ε₁ first rises through zero at 0.46 eV, but with an ε₂ of 41 that is too damped to count as a plasmon. The lowest zero that is sharp, or has little loss, is the plasmon at 13.94 eV.", "Up to 8 eV, the mean ε₂ of the transitions between bands has a local peak of 14 at 3.5 eV. For light polarised along b, the ε₂ of the transitions between bands is already over 1 at 0.3 eV, the lowest energy that is looked at, so no onset is given. A clear window, in which it stays under 1 just above the plasmon, is looked for only where the plasmon lies under 5 eV.", "At 633 nm, depending on the polarisation, it reflects 35% along a, 40% along b and 34% along c, a contrast of 7 points by the unrounded values.", "The absorption of a small sphere of it in water has no strong, clear peak between 0.5 and 5 eV, but rises to 57 μm² per μm³ by 5 eV. The sphere's plasmon needs ε₁ near −3.5 and a small ε₂.", "From 3.58 eV to 5.08 eV, ε₁ is negative for one polarisation and positive for another, and that is the widest of several such stretches. But to count as hyperbolic it has to be larger in size than ε₂ in both, and no such range is 0.05 eV wide. Within that stretch it comes nearest at 3.98 eV, where ε is 1.9 + 8.0i along a, −7.0 + 16i along b and 4.8 + 11i along c."]}, "run_times": {"this_property": ["r²SCAN single point with independent-particle optics (32 atoms, 144 k-points, 290 empty bands, spin-polarised): 5.2 h on 32 vCPUs (AMD EPYC)."]}}